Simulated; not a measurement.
{"formula": "MoFe4Rh", "space_group": "F-43m", "property": "optical response and colour of a metal", "method": {"name": "r²SCAN", "program": "dft", "known_error": "In our tests on 21 metals, its reflectance near 633 nm missed the measured one by 4 percentage points in the median, but by 19 to 28 in copper, TiN and AuAl₂, and in an earlier test by 38 in VN."}, "notes": ["The spectrum is that of independent particles, without local fields or spin–orbit coupling. The free electrons' damping isn't calculated, but taken as 0.1 eV. The transitions between bands are smeared by 0.1 eV, and their lifetimes, which would smooth peaks and dips, are left out.", "A reflectance is a flat surface's at normal incidence, and the colour is that of its mirror reflection in daylight. They and ε are means over polarisations. The film is free-standing and has that mean ε, and the sunlight is AM1.5G. The sphere is far smaller than the wavelength, and a value for a range is a mean over photon energy.", "These are the figures of the magnetic order that is given, and can change much with that order. The plasma energy and colour can be far off if the moments are false.", "The lowest plasmon is taken as the first energy at which ε₁ rises through zero with an ε₂ under 2, or under 5 if that zero is sharp. The strongest peak of energy loss can lie far higher. Over 8 eV ε₁ often grazes zero, so the plasmon can be many eV wide, and another zero could have counted. Its energy hasn't been tested against measurement.", "The remaining notes are on the crystal's structure and ground state.", "r²SCAN puts the magnetic metals Cr, Fe and Co too low in energy beside many of their compounds, so one that has been made can seem unstable, most of all where that element is among its competing phases.", "r²SCAN can give a metal moments that are too large, or that the real one lacks, and can choose the wrong order."], "values": {"unscreened_plasma_energy_of_free_electrons_eV": 3.17, "lowest_plasmon_eV": 9.84, "interband_onset_eV": null, "reflectance_percent": {"450 nm": 62, "550 nm": 62, "633 nm": 65, "650 nm": 64}, "permittivity_at_633_nm": {"ε1": -2.6, "ε2": 38}, "interband_ε2": {"0.5 eV": 89, "0.75 eV": 65, "1 eV": 54, "1.25 eV": 43, "1.5 eV": 39, "2 eV": 36, "3 eV": 21, "5 eV": 9.3}, "plasmonic_quality_−ε1/ε2_at_633_nm": 0.07, "colour_CIELAB": {"L*": 83, "a*": 2, "b*": 1, "C*": 2}, "sunlight_absorbed_by_an_opaque_piece_percent": 36, "daylight_through_a_10_nm_film_percent": 13, "absorption_of_a_small_sphere_in_water_um2_per_um3": {"400 to 700 nm": 9.6, "700 to 1350 nm": 3.2}, "mean_interband_ε2_from_800_to_2500_nm": 55}, "structure": {"cell": {"a": 6.713}, "sites": [["Mo", "4a", 0, 0, 0], ["Fe", "16e", 0.6254, 0.6254, 0.6254], ["Rh", "4c", 0.25, 0.25, 0.25]], "relaxed_in": "r²SCAN", "starting_structure": "a calculated one from the Alexandria database"}, "ground_state": {"method": "r²SCAN", "program": "dft", "energy_above_hull_meV_per_atom": 173, "magnetic_order": "ferrimagnetic"}, "notes_on_the_results": {"notes": ["The mean ε₁ first rises through zero at 0.28 eV, but with an ε₂ of 161 that is too damped to count as a plasmon. The lowest zero that is sharp, or has little loss, is the plasmon at 9.84 eV.", "The mean ε₂ of the transitions between bands is already over 1 at 0.3 eV, the lowest energy that is looked at, so no onset is given. A clear window, in which it stays under 1 just above the plasmon, is looked for only where the plasmon lies under 5 eV.", "The absorption of a small sphere of it in water has no strong, clear peak between 0.5 and 5 eV, but rises to 45 μm² per μm³ by 5 eV. The sphere's plasmon needs ε₁ near −3.5 and a small ε₂."]}, "run_times": {"this_property": ["r²SCAN single point with independent-particle optics (6 atoms, 11×11×11 k-mesh, 108 bands, k·p interpolation between the k-points, spin-polarised): 1.9 min on 4 vCPUs (AMD EPYC)."]}}